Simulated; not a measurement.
{"formula": "Sn2Ta2O7", "space_group": "Fd-3m", "property": "relaxed structure and ground state", "method": {"name": "LDA", "program": "dft", "in_general": "The crystal is relaxed with density functional theory in a plane-wave PAW code, using LDA, the local density approximation, with spin. DFT starts from a learned potential's guess (PET-MAD or PET-OMat) where that lies near the starting structure, and from the starting structure too where the guess goes far. A few collinear magnetic orders are tried wherever a moment survives, and the relaxation keeps the starting symmetry unless such an order lowers it. All this is at 0 K, for perfectly ordered crystals, without zero-point energy, spin–orbit coupling, a Hubbard U or long-range dispersion forces.", "caveats": ["Its PAW files were made for PBE, and in tests two programs' LDA formation energies typically differed by 0.01 eV per atom, and by 0.02 in oxides."]}, "structure": {"origin_choice": 2, "cell": {"a": 10.512}, "sites": [["Sn", "16c", 0, 0, 0], ["Ta", "16d", 0.5, 0.5, 0.5], ["O", "8a", 0.125, 0.125, 0.125], ["O", "48f", 0.4362, 0.125, 0.125]], "relaxed_in": "LDA", "starting_structure": "a calculated one from the Materials Project", "before_relaxation": {"space_group": "Fd-3m", "origin_choice": 2, "cell": {"a": 10.729}, "sites": [["Sn", "16c", 0, 0, 0], ["Ta", "16d", 0.5, 0.5, 0.5], ["O", "8a", 0.125, 0.125, 0.125], ["O", "48f", 0.438, 0.125, 0.125]]}}, "values": {"volume_Å3_per_atom": 13.2, "density_g_per_cm3": 8.14, "formation_energy_eV_per_atom": -2.509, "band_gap_eV": 1.46, "least_direct_gap_eV": 1.59, "magnetic_order": "none"}, "notes_on_the_results": {"notes": ["Relaxed Sn₂Ta₂O₇: space group Fd-3m, 22 atoms in the primitive cell, 13.20 Å³ per atom, 8.14 g/cm³", "Neighbours: Sn has 8 O (2 at 2.28 and 6 at 2.70 Å, the nearest two 180° apart). Ta has 6 O at 1.98 Å [TaO₆ octahedron]. O1 has 4 Sn at 2.28 Å. O2 has 2 Ta at 1.98 Å (140° apart) and 2 Sn at 2.70 Å. The shortest Sn–Sn distance is 3.72 Å, Sn–Ta 3.72 Å and Ta–Ta 3.72 Å.", "Formation energy: −2.509 eV per atom, from white Sn (space group I4_1/amd; LDA puts this form 18 meV per atom lower than grey Sn), bcc Ta (space group Im-3m) and O₂ molecules.", "Magnetism: no moments survive from a start with parallel spins.", "Band gap (LDA): 1.46 eV, indirect, from L to Γ. The least direct gap is 1.59 eV, at L."]}, "run_times": {"this_calculation": ["LDA single point, 2 runs (22 atoms): 4 s (5×5×5 k-mesh) and 14 s (3×3×3 k-mesh, spin-polarised) on 4 vCPUs.", "LDA relaxation (22 atoms, 3×3×3 k-mesh, 5 steps): 6 s on 4 vCPUs (AMD EPYC).", "LDA single point with band energies, 3 runs (22 atoms, 3×3×3 k-mesh): from 6 s (bands at 21 k-points) to 9 s (bands at 6 k-points) on 4 vCPUs, summing to 22 s.", "Together these used 3.1 vCPU-minutes."]}}